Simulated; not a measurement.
{"formula": "Fe4Rh4Ir5", "space_group": "I4/m", "property": "relaxed structure and formation energy", "method": {"name": "r²SCAN", "program": "dft", "known_error": "On magnetic metals in our tests, it missed measured formation enthalpies by 0.08 eV per atom and volumes by 2% on average. Its competing phases and elements may have used any of our builds. Put on one zero, their energies agreed within 0.13 meV per atom in nine of ten, but about one magnetic run in fifty ended in another state."}, "notes": ["A learned potential took the relaxation's first steps, and DFT finished it. No distortion of lower symmetry was looked for, except any that an order of spins or orbitals brings, so the crystal may be unstable against one.", "The values with spin–orbit coupling rest on a further run, with no atom moved and the spins started along c. All the others leave it out.", "The hull is built from a list of measured and predicted phases of these elements, in the same method. Most of those were relaxed by a learned potential and then loosely by DFT, which in a few left the potential's cell as it was.", "In our tests the cohesive energies of 22 transition metals missed by 0.4 eV per atom on average, and a compound carries its elements' errors in proportion.", "The states at the Fermi level are averaged over about 0.1 eV.", "A label such as Ir1 counts that element's sites, in the structure's order.", "The formation energy is relative to ferromagnetic bcc Fe, fcc Rh and fcc Ir.", "Our list of phases has no other structure of this formula, so none was compared.", "r²SCAN puts the magnetic metals Cr, Fe and Co too low in energy beside many of their compounds, so one that has been made can seem unstable, most of all where that element is among its competing phases. In our tests, the formation energies of CoSb, Co₂P, Zr₂Co, HfCo₂, FeGe, FeSi and Cr₃Si lay about 0.1 to 0.2 eV per atom above measured ones, but those of Pt's alloys with Cr or Fe (CrPt₃, FePt, FePt₃ and Fe₃Pt) lay about as far below.", "r²SCAN can give a metal moments that are too large, or that the real one lacks, and can choose the wrong order."], "values": {"formation_energy_eV_per_atom": -0.098, "energy_above_hull_meV_per_atom": 55, "cohesive_energy_eV_per_atom": 5.95, "band_gap_eV": 0.0, "states_at_fermi_level_per_eV_per_atom": 0.83, "unenhanced_sommerfeld_coefficient_mJ_per_K2_per_mol_of_atoms": 1.96, "density_g_per_cm3": 15.06, "volume_Å3_per_atom": 13.53, "magnetic_order": "antiferromagnetic", "kind_of_order_is_decided_in_this_method": true, "net_moment_μB_per_formula_unit": 0.0, "formation_energy_with_spin_orbit_eV_per_atom": -0.1, "band_gap_with_spin_orbit_eV": 0.0, "states_at_fermi_level_with_spin_orbit_per_eV_per_atom": 0.85, "dimensions_of_bonding": 3, "is_polar": false, "nearest_neighbours_Å": {"Fe–Ir": 2.61, "Rh–Ir": 2.64}, "neighbours": {"Fe": "6 Ir (3 at 2.61, 1 at 2.65 and 2 at 2.69 Å), 4 Rh (2 at 2.64, 1 at 2.68 and 1 at 2.70 Å) and 2 Fe at 2.77 Å [cuboctahedron]", "Rh": "3 Ir (1 at 2.64 and 2 at 2.67 Å), 4 Fe (2 at 2.64, 1 at 2.68 and 1 at 2.70 Å) and 5 Rh (4 at 2.71 and 1 at 2.74 Å) [cuboctahedron]", "Ir1": "4 Fe at 2.61 Å and 8 Ir at 2.70 Å [cuboctahedron]", "Ir2": "5 Fe (2 at 2.61, 1 at 2.65 and 2 at 2.69 Å), 3 Rh (1 at 2.64 and 2 at 2.67 Å) and 4 Ir (2 at 2.70 and 2 at 2.71 Å) [cuboctahedron]"}, "lowest_mixture_of_other_formulas": [{"formula": "FeRh", "space_group": "Pm-3m", "share_of_atoms": 0.53, "formation_energy_eV_per_atom": -0.235, "structure_is_from": "the Materials Project"}, {"formula": "FeIr7", "space_group": "Fm-3m", "share_of_atoms": 0.342, "formation_energy_eV_per_atom": -0.071, "structure_is_from": "Alexandria"}, {"formula": "RhIr2", "space_group": "Immm", "share_of_atoms": 0.128, "formation_energy_eV_per_atom": -0.027, "structure_is_from": "Alexandria"}], "energy_above_that_mixture_meV_per_atom": 55}, "structure": {"cell": {"a": 9.627, "c": 3.797}, "sites": [["Fe", "8h", 0.1475, 0.2279, 0], ["Rh", "8h", 0.0844, 0.6143, 0], ["Ir", "2a", 0, 0, 0], ["Ir", "8h", 0.3062, 0.4531, 0]], "relaxed_in": "r²SCAN", "before_relaxation": {"source": "a calculated one from the Alexandria database", "space_group": "I4/m", "cell": {"a": 9.675, "c": 3.82}, "sites": [["Fe", "8h", 0.1496, 0.2303, 0], ["Rh", "8h", 0.0842, 0.6168, 0], ["Ir", "2a", 0, 0, 0], ["Ir", "8h", 0.3074, 0.4549, 0]]}}, "run_times": {"relaxation_and_ground_state": ["The learned potential PET-OMat, first guess at the structure, which DFT may not use (13 atoms): 10 s on 4 vCPUs (AMD EPYC).", "r²SCAN single point, 2 runs (13 atoms): 16 s (48 k-points, spin-polarised) and 34 s (320 k-points, light settings) on 4 vCPUs (Intel Xeon).", "r²SCAN single point, 15 runs (spin-polarised): from 15 s (13 atoms, 320 k-points, light settings) to 2.2 min (26 atoms, 245 k-points) on 16 vCPUs (Intel Xeon), summing to 13 min.", "r²SCAN relaxation, 2 runs (spin-polarised): 43 s (13 atoms, 320 k-points, 6 steps) and 99 s (26 atoms, 112 k-points, 5 steps) on 16 vCPUs (Intel Xeon).", "r²SCAN single point with band energies, 2 runs (26 atoms, 245 k-points, bands at 177 k-points, spin-polarised): 3.4 to 7.2 min each on 16 vCPUs (Intel Xeon).", "r²SCAN single point with density of states (26 atoms, 48 k-points, 384-point k-mesh for the density of states, spin-polarised): 1.7 min on 16 vCPUs (Intel Xeon).", "r²SCAN+SOC single point with density of states (26 atoms, 48 k-points, 384-point k-mesh for the density of states): 9.0 min on 16 vCPUs (Intel Xeon).", "Together these used 9.7 vCPU-hours."]}}